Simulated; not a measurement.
{"formula": "La2AuGa3Al4", "space_group": "P-4m2", "property": "relaxed structure and formation energy", "method": {"name": "r²SCAN", "program": "dft", "known_error": "On alloys and other crystals with few anions or none in our tests, it missed measured formation enthalpies by 0.05 eV per atom and volumes by 1.5% on average. Its competing phases and elements may have used any of our builds. Put on one zero, their energies agreed within 0.13 meV per atom in nine of ten, but about one magnetic run in fifty ended in another state."}, "notes": ["A learned potential took the relaxation's first steps, and DFT finished it. No distortion of lower symmetry was looked for, except any that an order of spins or orbitals brings, so the crystal may be unstable against one.", "The values with spin–orbit coupling rest on a further run, with no atom moved. All the others leave it out.", "The hull is built from a list of measured and predicted phases of these elements, in the same method. Most of those were relaxed by a learned potential and then loosely by DFT, which in a few left the potential's cell as it was.", "In our tests the cohesive energies of 22 transition metals missed by 0.4 eV per atom on average, and a compound carries its elements' errors in proportion.", "The states at the Fermi level are averaged over about 0.1 eV.", "A label such as Ga1 counts that element's sites, in the structure's order.", "The formation energy is relative to double hcp La, fcc Au, α-Ga and fcc Al.", "Our list of phases has no other structure of this formula, so none was compared."], "structure": {"cell": {"a": 4.372, "c": 10.693}, "sites": [["La", "2g", 0, 0.5, 0.2479], ["Au", "1a", 0, 0, 0], ["Ga", "1b", 0.5, 0.5, 0], ["Ga", "2g", 0, 0.5, 0.6363], ["Al", "1c", 0.5, 0.5, 0.5], ["Al", "1d", 0, 0, 0.5], ["Al", "2g", 0, 0.5, 0.8725]], "relaxed_in": "r²SCAN", "before_relaxation": {"source": "a calculated one from the Alexandria database", "space_group": "P-4m2", "cell": {"a": 4.394, "c": 10.744}, "sites": [["La", "2g", 0, 0.5, 0.2474], ["Au", "1a", 0, 0, 0], ["Ga", "1b", 0.5, 0.5, 0], ["Ga", "2g", 0, 0.5, 0.6365], ["Al", "1c", 0.5, 0.5, 0.5], ["Al", "1d", 0, 0, 0.5], ["Al", "2g", 0, 0.5, 0.8716]]}}, "values": {"formation_energy_eV_per_atom": -0.617, "energy_above_hull_meV_per_atom": 41, "cohesive_energy_eV_per_atom": 4.03, "band_gap_eV": 0.0, "states_at_fermi_level_per_eV_per_atom": 0.23, "unenhanced_sommerfeld_coefficient_mJ_per_K2_per_mol_of_atoms": 0.55, "density_g_per_cm3": 6.43, "volume_Å3_per_atom": 20.44, "magnetic_order": "none", "formation_energy_with_spin_orbit_eV_per_atom": -0.625, "band_gap_with_spin_orbit_eV": 0.0, "states_at_fermi_level_with_spin_orbit_per_eV_per_atom": 0.22, "dimensions_of_bonding": 3, "is_polar": false, "nearest_neighbours_Å": {"Ga–Al": 2.53, "Au–Al": 2.58, "La–Ga": 3.33}, "neighbours": {"La": "6 Ga (4 at 3.33 and 2 at 3.44 Å), 8 Al (4 at 3.35 and 4 at 3.47 Å) and 2 Au at 3.44 Å", "Au": "4 Al at 2.58 Å, 4 Ga at 3.09 Å and 4 La at 3.44 Å [distorted cuboctahedron]", "Ga1": "4 Al at 2.58 Å, 4 Au at 3.09 Å and 4 La at 3.44 Å [distorted cuboctahedron]", "Ga2": "5 Al (1 at 2.53 and 4 at 2.63 Å) and 4 La at 3.33 Å", "Al1 and Al2": "4 Ga at 2.63 Å, 4 Al at 3.09 Å and 4 La at 3.47 Å [distorted cuboctahedron]", "Al3": "3 Ga (1 at 2.53 and 2 at 2.58 Å), 2 Au at 2.58 Å and 4 La at 3.35 Å"}, "lowest_mixture_of_other_formulas": [{"formula": "LaGa2Al", "space_group": "C2/m", "share_of_atoms": 0.48, "formation_energy_eV_per_atom": -0.667, "structure_is_by_analogy": true}, {"formula": "LaAuAl3", "space_group": "I4mm", "share_of_atoms": 0.2, "formation_energy_eV_per_atom": -0.721, "structure_is_from": "the Materials Project"}, {"formula": "LaAu2GaAl4", "space_group": "P4/nmm", "share_of_atoms": 0.16, "formation_energy_eV_per_atom": -0.668, "structure_is_by_analogy": true}, {"formula": "LaAuGa2Al4", "space_group": "P4/mmm", "share_of_atoms": 0.16, "formation_energy_eV_per_atom": -0.543, "structure_is_by_analogy": true}], "energy_above_that_mixture_meV_per_atom": 41}, "notes_on_the_results": {"notes": ["No lower state came from starting with parallel or opposed spins.", "Its electrons could fill whole bands, but these overlap the next by at least 0.71 eV."]}, "run_times": {"relaxation_and_ground_state": ["The learned potential PET-MAD, first guess at the structure, which DFT may not use (10 atoms): 12 s on 4 vCPUs (AMD EPYC).", "r²SCAN single point, 8 runs (10 atoms): from 10 s (196 k-points, light settings) to 31 s (192 k-points, spin-polarised, light settings) on 4 vCPUs (AMD EPYC), summing to 2.7 min.", "r²SCAN single point, 4 runs (20 atoms, spin-polarised, light settings): from 16 s (98 k-points) to 25 s (96 k-points) on 16 vCPUs (AMD EPYC), summing to 84 s.", "r²SCAN relaxation (10 atoms, 196 k-points, 5 steps): 11 s on 16 vCPUs (AMD EPYC).", "r²SCAN single point with band energies, 2 runs (10 atoms, 256 k-points): 10 s (bands at 121 k-points) and 20 s (bands at 357 k-points) on 16 vCPUs (AMD EPYC).", "r²SCAN single point with band energies, 2 runs (10 atoms, 256 k-points): 15 s (bands at 24 k-points) and 20 s (bands at 11 k-points) on 4 vCPUs (AMD EPYC).", "r²SCAN single point with density of states (10 atoms, 147 k-points, 1,176-point k-mesh for the density of states): 10 s on 16 vCPUs (AMD EPYC).", "r²SCAN+SOC single point with density of states (10 atoms, 147 k-points, 1,176-point k-mesh for the density of states): 31 s on 16 vCPUs (AMD EPYC).", "Together these used 58 vCPU-minutes."]}}